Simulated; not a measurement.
{"material": "amorphous SiO₂/largely crystalline HfO₂ with an oxide layer of 75% Mo and 25% Pb", "family": "dipole layers between amorphous silica and largely crystalline hafnia", "design": {"dopant": "Mo", "codopant": "Pb", "share": 25}, "added_cations_1e14_per_cm2": {"Mo": 5.44, "Pb": 1.81}, "method": "Learned potentials made this structure. NEP89 quenched the two films, and PET-MAD relaxed them, and then, with every mass set to 25 u, melted the middle of the stack at 5000 K, held it at 3200 K for 4.5 ps, cooled it to 1400 K in 9 ps and then to 100 K, and relaxed it. r²SCAN at 500 eV (PAW, Γ point, dipole correction) then relaxed it for up to 12 steps, towards 0.12 eV/Å. Atoms tagged 0 stayed where the potentials put them, and those tagged 2 moved as one body. The undoped stacks' and crystalline oxides' values were calculated beforehand in the DFT code, with the same PAW files. A threshold shift is the vacuum step of a blank, which is the same stack with a layer of HfO₂, less this stack's.", "check_against_measurements": "This method missed its check: for six elements, differences between mean shifts were 0.32 V off, where 0.25 was allowed and predicting no change gives 0.44. That supports a large change's direction, and not its size. The other quantities are unchecked. No measured shift was compared for Mo. No measured shift was compared for Pb.", "limits": "There is no silicon channel, gate metal or fixed charge, and the layer was put at the interface by hand. The potentials have no explicit long-range electrostatics. PET-MAD's energies favour large dipoles more than r²SCAN's do, so it probably exaggerates differences between layers. The slab's free faces can set its gap. The melt's height is fixed by an assumed volume for each oxide, which the added thickness mostly repeats.", "note": "This is one small glass. Its step scatters from glass to glass by 0.6 to 1.2 V, depending on the layer, so only the mean of many is a prediction. A state's shares are as the DFT code divides it among the atoms, and another division would give other shares.", "zero_of_the_shifts": "The blank only adds HfO₂ to HfO₂, which should shift nothing, yet its vacuum step lies 0.26 ± 0.05 V from that of the stack with no layer, for an unknown cause. So the zero of these shifts is unsure by about that much, and those from the blank were mostly more negative than the measured ones.", "threshold_shift_of_all_cells_V": {"mean": -0.467, "standard_error": 0.072, "cells": 124, "mean_from_the_stack_with_no_layer": -0.209}, "r2SCAN": {"vacuum_step_hafnia_less_silica_eV": -1.859, "slab_gap_eV": 2.541, "highest_filled_state_shares": {"Si": 0.03, "O": 0.78, "Hf": 0.0, "Mo": 0.0, "Pb": 0.18}, "lowest_empty_state_shares": {"Si": 0.0, "O": 0.37, "Hf": 0.03, "Mo": 0.58, "Pb": 0.02}, "threshold_shift_V": 0.064, "largest_force_left_eV_per_angstrom": 0.082, "dopants": {"Mo": {"effective_coordination_number": 3.84, "oxygen_bond_angstrom": 1.781, "share_of_its_oxygens_on_Si": 0.28, "share_of_its_oxygens_on_Hf": 0.32}, "Pb": {"effective_coordination_number": 4.0, "oxygen_bond_angstrom": 2.381, "share_of_its_oxygens_on_Si": 0.5, "share_of_its_oxygens_on_Hf": 0.1}}, "Si_O_Si_bridges": 43, "oxygens_on_one_Si": 10, "O_O_bonds": 0}, "structure_from_the_learned_potentials": {"cell_angstrom": [10.5, 10.5, 31.0], "elements": "Si O O Si O O Si O O O O O O O O O O O Si Si O Si O O O O Si Si O O Si O O Si Si O Si O Si Si O O O O Si Si O O O O O O O Si Si O O O Si Si Si O O Si O O O Si O O O Si O O O O Hf O O O O Hf O O O O Hf O O O O O O Hf O Hf O O Hf O O O O Hf Hf Hf Hf Hf O Hf Hf Hf Hf O Hf Hf Hf O Hf O O O O Hf O Hf O O O O O O O O O O Hf O O Hf O Hf O O O O Mo O O Mo Mo O O O O O Pb O O O O O O O O O Pb Mo O Mo Mo O", "tags": "0010011010001101100100001001101110110010011110000110110111001001011101011112112111121122221212222122122211212111212211221112211122121222112221121111111111111111111111111111", "positions_angstrom": [[9.808, 4.388, 6.295], [6.827, 3.411, 8.089], [7.455, 7.612, 14.124], [0.954, 9.727, 6.743], [6.502, 7.398, 5.747], [5.056, 6.809, 10.029], [3.02, 4.524, 9.531], [2.878, 5.903, 8.651], [8.468, 7.845, 10.042], [0.759, 0.532, 5.757], [5.803, 4.938, 6.299], [9.678, 7.114, 7.751], [5.522, 3.751, 13.061], [4.783, 10.141, 11.06], [9.866, 4.404, 7.91], [3.279, 8.504, 9.465], [4.895, 0.691, 16.693], [4.779, 7.23, 7.584], [6.358, 0.833, 6.731], [6.833, 2.753, 13.207], [8.28, 4.0, 5.901], [10.03, 7.358, 6.187], [0.396, 3.266, 5.802], [7.738, 0.859, 7.629], [6.185, 4.487, 10.481], [0.888, 8.255, 6.061], [6.811, 3.658, 6.492], [8.668, 9.303, 10.779], [2.147, 9.772, 11.457], [4.859, 0.7, 7.447], [10.458, 4.242, 9.466], [1.28, 7.431, 12.44], [3.969, 1.975, 11.934], [3.263, 0.778, 7.881], [5.813, 3.37, 9.348], [3.636, 4.935, 11.022], [3.914, 7.117, 8.927], [10.159, 9.804, 7.765], [5.271, 1.179, 11.325], [6.037, 6.415, 6.942], [4.265, 3.652, 8.908], [0.247, 3.796, 12.83], [5.849, 1.881, 9.985], [1.573, 3.824, 9.477], [5.148, 5.595, 11.086], [0.844, 1.93, 6.607], [7.196, 6.24, 8.101], [6.655, 10.052, 5.75], [10.175, 5.834, 5.621], [4.356, 1.978, 14.557], [10.228, 5.62, 10.218], [2.39, 1.992, 7.17], [10.02, 9.143, 11.609], [3.316, 9.844, 10.37], [7.415, 8.677, 6.144], [6.455, 1.359, 12.429], [9.78, 3.044, 10.468], [3.119, 0.701, 9.481], [9.21, 0.554, 8.276], [8.287, 7.394, 8.519], [1.385, 3.351, 13.93], [6.299, 2.237, 5.886], [8.869, 8.301, 5.5], [0.996, 8.988, 12.298], [10.222, 1.77, 7.807], [8.126, 3.465, 12.53], [7.0, 2.438, 14.777], [4.122, 2.924, 13.255], [7.6, 8.695, 7.786], [8.824, 0.108, 9.818], [2.43, 9.941, 7.411], [9.581, 2.874, 12.078], [0.966, 5.738, 19.823], [0.785, 8.488, 19.646], [6.177, 2.808, 21.438], [6.249, 9.082, 25.489], [8.894, 1.634, 18.126], [9.791, 8.045, 21.643], [2.751, 9.085, 25.491], [2.795, 2.872, 21.829], [9.72, 5.411, 21.82], [6.27, 9.558, 20.034], [5.694, 6.424, 12.383], [4.496, 6.68, 23.487], [4.177, 5.784, 19.584], [8.8, 2.75, 19.959], [4.494, 2.682, 25.063], [9.747, 6.644, 25.448], [0.998, 9.404, 23.678], [2.747, 3.83, 25.501], [3.7, 6.856, 16.754], [6.245, 1.389, 25.434], [10.032, 3.485, 17.888], [2.748, 0.019, 23.958], [0.99, 1.434, 23.478], [6.25, 0.02, 23.961], [4.493, 1.429, 23.477], [0.348, 7.549, 17.05], [9.749, 0.024, 23.964], [9.749, 9.087, 25.496], [0.87, 3.236, 20.271], [4.498, 9.402, 23.672], [7.998, 1.433, 23.482], [4.499, 7.936, 25.068], [9.666, 9.597, 20.269], [7.744, 1.722, 21.396], [0.995, 2.682, 25.068], [1.171, 1.664, 21.447], [6.242, 3.831, 25.491], [1.049, 7.021, 21.3], [7.936, 6.878, 21.304], [9.752, 4.593, 19.936], [8.0, 7.936, 25.068], [6.322, 0.226, 21.784], [6.246, 5.27, 23.967], [2.746, 5.271, 23.973], [4.586, 6.683, 21.418], [0.705, 10.091, 16.048], [0.998, 7.938, 25.073], [9.746, 1.391, 25.438], [6.257, 5.628, 21.857], [2.731, 0.292, 21.798], [2.762, 5.567, 21.823], [9.748, 5.274, 23.974], [8.001, 6.682, 23.486], [2.692, 9.702, 19.962], [7.84, 0.488, 19.687], [5.188, 8.338, 18.756], [7.998, 4.156, 23.681], [8.002, 9.405, 23.675], [3.995, 2.882, 19.668], [2.748, 6.643, 25.444], [6.032, 8.084, 21.368], [2.744, 1.389, 25.429], [0.997, 4.157, 23.686], [6.251, 6.64, 25.438], [4.474, 1.793, 21.255], [2.906, 8.051, 21.107], [4.493, 4.153, 23.676], [7.996, 2.684, 25.068], [9.745, 3.833, 25.5], [2.683, 4.224, 20.178], [9.718, 0.531, 21.778], [0.994, 6.685, 23.49], [1.043, 4.171, 15.333], [7.372, 9.242, 11.789], [0.731, 9.111, 17.533], [4.863, 3.502, 16.756], [5.156, 8.996, 13.732], [4.836, 6.691, 18.001], [1.167, 3.45, 17.028], [4.491, 0.15, 19.897], [9.638, 1.436, 12.853], [8.223, 5.77, 19.718], [2.225, 4.409, 17.993], [7.181, 2.019, 17.393], [9.909, 6.287, 12.247], [9.705, 10.157, 18.19], [8.023, 8.474, 19.923], [2.5, 9.348, 17.909], [9.67, 1.567, 15.995], [6.254, 6.039, 17.366], [1.066, 0.446, 19.876], [1.85, 1.902, 17.08], [0.875, 9.835, 13.678], [2.831, 3.868, 13.441], [3.098, 0.082, 15.094], [6.375, 8.105, 12.941], [1.389, 1.797, 14.281], [5.714, 2.155, 16.214], [10.086, 0.553, 14.524], [8.766, 10.021, 14.534]]}, "structure_after_r2SCAN": {"cell_angstrom": [10.5, 10.5, 31.0], "elements": "Si O O Si O O Si O O O O O O O O O O O Si Si O Si O O O O Si Si O O Si O O Si Si O Si O Si Si O O O O Si Si O O O O O O O Si Si O O O Si Si Si O O Si O O O Si O O O Si O O O O Hf O O O O Hf O O O O Hf O O O O O O Hf O Hf O O Hf O O O O Hf Hf Hf Hf Hf O Hf Hf Hf Hf O Hf Hf Hf O Hf O O O O Hf O Hf O O O O O O O O O O Hf O O Hf O Hf O O O O Mo O O Mo Mo O O O O O Pb O O O O O O O O O Pb Mo O Mo Mo O", "tags": "0010011010001101100100001001101110110010011110000110110111001001011101011112112111121122221212222122122211212111212211221112211122121222112221121111111111111111111111111111", "positions_angstrom": [[9.808, 4.388, 6.295], [6.827, 3.411, 8.089], [7.528, 7.577, 14.156], [0.954, 9.727, 6.743], [6.502, 7.398, 5.747], [5.057, 6.814, 10.029], [3.032, 4.529, 9.532], [2.878, 5.903, 8.651], [8.485, 7.834, 10.041], [0.759, 0.532, 5.757], [5.803, 4.938, 6.299], [9.678, 7.114, 7.751], [5.633, 3.72, 13.05], [4.875, 10.127, 11.017], [9.866, 4.404, 7.91], [3.303, 8.517, 9.449], [5.1, 0.688, 16.675], [4.779, 7.23, 7.584], [6.358, 0.833, 6.731], [6.95, 2.735, 13.173], [8.28, 4.0, 5.901], [10.03, 7.358, 6.187], [0.396, 3.266, 5.802], [7.738, 0.859, 7.629], [6.199, 4.493, 10.473], [0.888, 8.255, 6.061], [6.811, 3.658, 6.492], [8.734, 9.283, 10.773], [2.262, 9.758, 11.489], [4.859, 0.7, 7.447], [10.487, 4.238, 9.45], [1.358, 7.408, 12.428], [4.071, 1.932, 11.954], [3.263, 0.778, 7.881], [5.816, 3.376, 9.344], [3.653, 4.941, 11.022], [3.914, 7.117, 8.927], [10.159, 9.804, 7.765], [5.364, 1.16, 11.309], [6.037, 6.415, 6.942], [4.265, 3.652, 8.908], [0.364, 3.777, 12.783], [5.886, 1.885, 9.965], [1.596, 3.812, 9.455], [5.167, 5.603, 11.081], [0.844, 1.93, 6.607], [7.196, 6.24, 8.101], [6.655, 10.052, 5.75], [10.175, 5.834, 5.621], [4.486, 1.968, 14.57], [10.285, 5.612, 10.219], [2.39, 1.992, 7.17], [10.132, 9.124, 11.522], [3.388, 9.848, 10.361], [7.415, 8.677, 6.144], [6.576, 1.345, 12.383], [9.833, 3.026, 10.441], [3.145, 0.704, 9.484], [9.21, 0.554, 8.276], [8.287, 7.394, 8.519], [1.501, 3.335, 13.887], [6.299, 2.237, 5.886], [8.869, 8.301, 5.5], [1.081, 8.962, 12.266], [10.222, 1.77, 7.807], [8.238, 3.464, 12.517], [7.14, 2.405, 14.739], [4.24, 2.891, 13.262], [7.6, 8.695, 7.786], [8.829, 0.099, 9.819], [2.43, 9.941, 7.411], [9.682, 2.858, 12.051], [1.15, 5.853, 19.741], [0.969, 8.594, 19.608], [6.36, 2.916, 21.355], [6.434, 9.226, 25.418], [9.094, 1.702, 18.061], [9.98, 8.152, 21.592], [2.936, 9.228, 25.42], [2.996, 2.985, 21.749], [9.902, 5.514, 21.737], [6.456, 9.656, 19.941], [5.743, 6.425, 12.373], [4.68, 6.823, 23.416], [4.382, 5.889, 19.513], [9.008, 2.85, 19.914], [4.679, 2.825, 24.992], [9.932, 6.787, 25.377], [1.182, 9.547, 23.607], [2.932, 3.973, 25.43], [3.922, 6.904, 16.661], [6.43, 1.532, 25.363], [10.239, 3.532, 17.821], [2.933, 0.162, 23.886], [1.175, 1.577, 23.407], [6.434, 0.163, 23.89], [4.678, 1.572, 23.406], [0.47, 7.564, 17.054], [9.934, 0.167, 23.893], [9.934, 9.23, 25.425], [1.066, 3.355, 20.21], [4.683, 9.545, 23.601], [8.183, 1.576, 23.411], [4.684, 8.079, 24.996], [9.841, 9.692, 20.235], [7.924, 1.832, 21.324], [1.18, 2.825, 24.997], [1.354, 1.778, 21.372], [6.427, 3.974, 25.42], [1.245, 7.124, 21.222], [8.121, 6.974, 21.228], [9.94, 4.703, 19.85], [8.185, 8.079, 24.997], [6.505, 0.339, 21.705], [6.431, 5.413, 23.896], [2.931, 5.414, 23.902], [4.769, 6.801, 21.348], [0.808, 10.069, 15.985], [1.183, 8.081, 25.002], [9.93, 1.534, 25.367], [6.443, 5.754, 21.787], [2.912, 0.408, 21.722], [2.942, 5.688, 21.749], [9.932, 5.417, 23.903], [8.186, 6.825, 23.415], [2.869, 9.817, 19.882], [8.034, 0.584, 19.621], [5.464, 8.407, 18.618], [8.183, 4.299, 23.61], [8.187, 9.548, 23.604], [4.181, 2.968, 19.579], [2.933, 6.786, 25.373], [6.192, 8.204, 21.279], [2.928, 1.532, 25.358], [1.182, 4.3, 23.615], [6.436, 6.783, 25.367], [4.665, 1.888, 21.17], [3.101, 8.162, 21.015], [4.678, 4.296, 23.605], [8.181, 2.827, 24.997], [9.93, 3.976, 25.429], [2.883, 4.323, 20.104], [9.914, 0.648, 21.718], [1.178, 6.828, 23.419], [1.182, 4.182, 15.278], [7.48, 9.21, 11.837], [0.877, 9.134, 17.495], [5.036, 3.521, 16.7], [5.266, 8.999, 13.756], [5.056, 6.751, 17.909], [1.378, 3.492, 16.976], [4.672, 0.226, 19.816], [9.75, 1.419, 12.809], [8.416, 5.886, 19.633], [2.42, 4.49, 17.92], [7.366, 2.107, 17.372], [9.995, 6.267, 12.253], [9.886, 10.205, 18.15], [8.211, 8.576, 19.88], [2.655, 9.399, 17.84], [9.814, 1.555, 15.98], [6.436, 6.044, 17.255], [1.253, 0.569, 19.794], [2.066, 1.941, 17.029], [0.926, 9.806, 13.644], [2.957, 3.843, 13.423], [3.258, 0.1, 15.164], [6.462, 8.078, 12.964], [1.492, 1.783, 14.232], [5.898, 2.167, 16.2], [10.197, 0.532, 14.487], [8.822, 10.073, 14.493]]}, "run_times": ["melt and quench of 2 cells with the learned potential PET-MAD, 64 runs (172 atoms): 2,298 to 9,386 s each on 4 vCPUs (AMD EPYC, Intel Xeon).", "r²SCAN relaxation, 128 runs (172 atoms): 112 to 1,208 s each on 16 vCPUs (AMD EPYC, Intel Xeon).", "HSE06 single point, 4 runs (172 atoms): 526 to 946 s each on 16 vCPUs (AMD EPYC, Intel Xeon)."]}